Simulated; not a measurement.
{"formula": "Cu2ZnSI2", "space_group": "Cmc2_1", "property": "relaxed structure and formation energy", "method": {"name": "r²SCAN+rVV10", "program": "our DFT code"}, "notes": ["A learned potential took the relaxation's first steps, and DFT finished it. No distortion of lower symmetry was looked for, except any that an order of spins or orbitals brings, so the crystal may be unstable against one.", "The values with spin–orbit coupling rest on a further run, with no atom moved. All the others leave it out. In our tests on six compounds, our DFT code and VASP differed by 0.01 eV per atom on average in the coupling's effect on the formation energy.", "The hull is built from a list of measured and predicted phases of these elements, in the same method. Most of those were relaxed by a learned potential and then loosely by DFT, which in a few left the potential's cell as it was.", "In our tests the cohesive energies of 22 transition metals missed by 0.4 eV per atom on average, and a compound carries its elements' errors in proportion.", "Our list of phases has no other structure of this formula, so none was compared.", "r²SCAN binds monovalent Cu in halides too weakly against divalent Cu and the metal, by 0.3 to 0.5 eV for each Cu atom in our tests against measurement. So it makes the real CuCl, CuBr and CuI unstable, and halides with less Cu too stable.", "r²SCAN+rVV10 puts Cu's and Ag's filled d levels too high, so such a compound's gap is typically 1 to 2 eV too narrow, and can close."], "structure": {"cell": {"a": 12.339, "b": 7.04, "c": 6.68}, "sites": [["Cu", "8b", 0.1457, 0.1891, 0], ["Zn", "4a", 0, 0.3806, 0.4517], ["S", "4a", 0, 0.3373, 0.1144], ["I", "8b", 0.1648, 0.1699, 0.6103]], "relaxed_in": "r²SCAN+rVV10", "before_relaxation": {"source": "a calculated one, made by putting other elements into a structure from the Materials Project or the Crystallography Open Database and relaxing it with the learned potential PET-OMat", "space_group": "Cmc2_1", "cell": {"a": 12.507, "b": 7.149, "c": 6.757}, "sites": [["Cu", "8b", 0.1452, 0.1906, 0], ["Zn", "4a", 0, 0.3788, 0.4529], ["S", "4a", 0, 0.3381, 0.1136], ["I", "8b", 0.165, 0.1681, 0.61]]}}, "values": {"formation_energy_eV_per_atom": -0.408, "energy_above_hull_meV_per_atom": 45, "cohesive_energy_eV_per_atom": 3.06, "band_gap_eV": 1.64, "gap_is_direct": true, "least_direct_gap_eV": 1.64, "density_g_per_cm3": 5.48, "volume_Å3_per_atom": 24.18, "magnetic_order": "none", "formation_energy_with_spin_orbit_eV_per_atom": -0.398, "band_gap_with_spin_orbit_eV": 1.58, "least_direct_gap_with_spin_orbit_eV": 1.58, "dimensions_of_bonding": 3, "is_polar": true, "nearest_neighbours_Å": {"Cu–S": 2.21, "Zn–S": 2.26, "Cu–I": 2.62}, "neighbours": {"Cu": "1 S at 2.21 Å and 3 I (1 at 2.62 and 2 at 2.64 Å) [CuSI₃ tetrahedron, angles 102 to 116°]", "Zn": "2 S at 2.26 and 2.27 Å (126° apart) and 2 I at 2.73 Å [ZnS₂I₂ tetrahedron, angles 96 to 126°]", "S": "2 Cu at 2.21 Å and 2 Zn at 2.26 and 2.27 Å", "I": "3 Cu (1 at 2.62 and 2 at 2.64 Å) and 1 Zn at 2.73 Å"}, "shortest_distances_of_other_pairs_Å": {"Cu–Zn": 3.54, "Cu–Cu": 3.6, "Zn–Zn": 3.74}, "lowest_mixture_of_other_formulas": [{"formula": "Cu4I5", "space_group": "I-4", "share_of_atoms": 0.6, "formation_energy_eV_per_atom": -0.215, "structure_is_from": "OQMD"}, {"formula": "ZnS", "space_group": "F-43m", "share_of_atoms": 0.333, "formation_energy_eV_per_atom": -0.973, "structure_is_from": "the Materials Project"}, {"formula": "Cu", "share_of_atoms": 0.067}], "energy_above_that_mixture_meV_per_atom": 45}, "notes_on_the_results": {"notes": ["Through its 1 S and 3 I, Cu shares corners with 7 Cu (Cu–S/I–Cu 109 to 111°) and 5 Zn. Through its 2 S and 2 I, Zn shares corners with 10 Cu and 2 Zn (Zn–S–Zn 111°).", "The formation energy is relative to fcc Cu, hcp Zn, orthorhombic S₈ and solid I₂.", "No moments survive from a start with parallel spins.", "The band gap is direct, at Γ."], "on_the_method": {"known_error": "On compounds with a large volume per atom in our tests, it missed measured formation enthalpies by 0.06 eV per atom and volumes by 1.7% on average. Its competing phases and elements may have used any of our builds. Put on one zero, their energies agreed within 0.13 meV per atom in nine of ten, but about one magnetic run in fifty ended in another state."}}, "run_times": {"relaxation_and_ground_state": ["The learned potential PET-MAD, first guess at the structure, which DFT may not use (12 atoms): 11 s on 4 vCPUs (AMD EPYC).", "Our DFT code, r²SCAN+rVV10 single point, 3 runs (12 atoms): from 18 s (3×3×3 k-mesh) to 26 s (36 k-points, spin-polarised) on 4 vCPUs (Intel Xeon), summing to 63 s.", "Our DFT code, r²SCAN+rVV10 relaxation (12 atoms, 36 k-points, 5 steps): 32 s on 4 vCPUs (Intel Xeon).", "Our DFT code, r²SCAN+rVV10 single point with band energies (12 atoms, 36 k-points, bands at 57 k-points): 19 s on 16 vCPUs (Intel Xeon).", "Our DFT code, r²SCAN+rVV10 single point with band energies (12 atoms, 36 k-points, bands at 4 k-points): 25 s on 4 vCPUs (Intel Xeon).", "Our DFT code, r²SCAN+rVV10+SOC single point with band energies (12 atoms, 3×3×3 k-mesh, bands at 12 k-points): 22 s on 16 vCPUs (Intel Xeon).", "Together these used 20 vCPU-minutes."]}}